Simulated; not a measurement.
{"formula": "HoAsO4", "space_group": "I4_1/amd", "property": "point defect", "of": {"defect": "F on O's site"}, "method": {"name": "HSE06 supercell at one k-point, with the atoms held where r²SCAN left them after a search in PBEsol, and corrected for its size", "program": "VASP 6.6.1, with our DFT code for the band gap and the permittivities, and pydefect 0.10.1 for the correction"}, "notes": ["Charges from +1 to −1 were calculated, in a supercell of 72 atoms whose images lie 9.9 Å apart. There, at one mean-value k-point, away from Γ, VASP relaxed eleven defect structures with PBEsol, and then, with r²SCAN, the best at each charge that the defect held. A relaxation stops, often at its first step in the second functional, once it is predicted to gain under 4 meV more in the first or 8 meV in the second, and that gain is counted. One that runs out of steps may have up to 50 meV left. The size correction (after Kumagai and Oba) uses a static permittivity of 8.8 to 10.1 by axis.", "Only the nearest neighbours are listed, so longer bonds may be left out.", "The remaining notes are on the crystal's structure and ground state.", "Ho is calculated as trivalent, with its 4f electrons held in the core, so their moment and levels are left out. Its PAW file is pslibrary's, regenerated with an added f projector that was set by agreement with VASP.", "The gap in r²SCAN is usually too narrow, but the 4f levels that are left out, above all Pr's and Tb's, can really lie inside a wide gap, and make the real one narrower still."], "caution": "Some of these results are doubtful; see the notes after them.", "structure": {"origin_choice": 2, "cell": {"a": 7.027, "c": 6.264}, "sites": [["Ho", "4a", 0, 0.75, 0.125], ["As", "4b", 0, 0.25, 0.375], ["O", "16h", 0, 0.068, 0.1995]], "relaxed_in": "r²SCAN", "starting_structure": "a calculated one from the Materials Project"}, "values": {"host_band_gap_eV": 6.07, "stable_charges": [1, -1], "transition_levels": [{"charges": "+1/-1", "above_valence_band_eV": 3.68, "below_conduction_band_eV": 2.4}]}, "ground_state": {"method": "r²SCAN", "program": "our DFT code", "energy_above_hull_meV_per_atom": 0, "magnetic_order_without_4f_moments": "none"}, "notes_on_the_results": {"notes": ["VASP then ran HSE06 on three of the defect's structures and on the perfect cell, with the atoms held. Those are the states that were stable in r²SCAN or might become so, and the hybrid hasn't tested any other charge. The valence-band top is the perfect cell's highest level, moved by r²SCAN's step from its k-point to the true top, and the gap of 6.1 eV is HSE06's by our DFT code. The 4f electrons of Ho are held in the core, so any band edge, level or trapping that they would bring is left out.", "As the Fermi level rises through the gap, the defect's charge goes from +1 to −1. (+1/−1) lies 3.68 eV above the valence-band top and 2.40 eV below the conduction-band bottom. It takes more than one electron at once (negative U), and there the charge 0 lies 0.22 eV higher.", "Counting from the valence-band top, the study from r²SCAN's energies, in the same gap, has (+1/−1) at 3.60 eV.", "At a charge of +1, it has 1 As at 1.81 Å and 2 Ho at 2.43 to 2.60 Å, where O had 1 As at 1.69 Å and 2 Ho at 2.28 to 2.40 Å. At a charge of −1, it has 2 Ho at 2.17 to 2.24 Å, 2 O at 2.40 to 2.56 Å and 1 As at 2.41 Å, where O had 1 As at 1.69 Å and 2 Ho at 2.28 to 2.40 Å, and lies 1.0 Å off the site.", "HSE06 often makes so wide a gap too narrow, by a few tenths of an eV or, in the widest, by over 2 eV, so levels may lie further from one edge or both than is given, and one just inside the true gap may be missed.", "The remaining notes are on the crystal's structure and ground state.", "Only estimates put some other structures of this formula higher, so one may still be lower. They rest partly on a stored DFT result in our DFT code's r²SCAN+rVV10, shifted by a fit to the scale of our DFT code's r²SCAN, and partly on a structure that a learned potential relaxed, and DFT didn't."], "on_the_method": {"known_error": "Twenty donors' levels were 0.13 eV from measured ones on average, but the eight deeper than 0.1 eV were 0.3 off and the worst 1.2."}}, "run_times": {"this_property": ["Our DFT code, r²SCAN single point (12 atoms, 4×4×4 k-mesh): 6 s on 4 vCPUs (AMD EPYC).", "Our DFT code, HSE06 single point with band energies (12 atoms, 32 k-points, bands at 2 k-points): 26 s on 16 vCPUs (AMD EPYC).", "Our DFT code, r²SCAN single point with band energies (12 atoms, 5×5×5 k-mesh, bands at 4 k-points): 6 s on 4 vCPUs (AMD EPYC).", "Our DFT code, r²SCAN DFPT Γ-point phonons, permittivity and Born charges with their ground state (12 atoms, 4×4×4 k-mesh, 4×4×4 k-mesh for the field's response in a reduced basis, 8×8×8 k-mesh for the sum of the electric susceptibility): 3.0 min on 16 vCPUs (AMD EPYC).", "pydefect, finite-size charge corrections, 12 runs: 2 to 3 s each on 4 vCPUs (AMD EPYC), summing to 31 s.", "Its runs, timed or not, include those on the perfect crystal, and the semilocal search for the defect's structures."]}}